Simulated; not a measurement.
{"formula": "SrLaNiO4", "space_group": "Cmcm", "property": "band gap", "method": {"name": "HSE06, without phonons or spin–orbit coupling", "program": "dft", "known_error": "In our tests HSE06 and r²SCAN disagreed on which magnets are half-metals, as on Co₂MnSi and Co₂FeSi, and we have no test of one spin's gap against measurement."}, "notes": ["HSE06 exaggerates a metal's splitting of the spins, and can make a half-metal of one that really has no such gap, or no moments.", "The calculation keeps the crystal's symmetry, so it could miss a gap that needs orbitals or charges to order, or atoms to pair.", "The remaining notes are on the crystal's structure and ground state.", "r²SCAN+U can choose the wrong magnetic order, or give one to a crystal that really has none."], "caution": "The crystal's structure or ground state is in some doubt; see the notes after the results.", "values": {"band_gap_eV": 0.0, "gap_of_one_spin_eV": 3.52, "sizes_of_the_largest_moments_within_atomic_spheres_μB": {"Ni": 1.18}}, "structure": {"cell": {"a": 5.404, "b": 12.426, "c": 5.419}, "sites": [["Sr", "4c", 0, 0.1072, 0.25], ["La", "4c", 0, 0.3862, 0.25], ["Ni", "4c", 0, 0.7503, 0.25], ["O", "4c", 0, 0.5797, 0.25], ["O", "4c", 0, 0.9102, 0.25], ["O", "8d", 0.25, 0.25, 0]], "relaxed_in": "r²SCAN+U (U = 2.4 eV on Ni)", "starting_structure": "a calculated one from the Materials Project"}, "ground_state": {"method": "r²SCAN+U", "program": "dft", "energy_above_hull_meV_per_atom": 9, "band_gap_eV": 0.0, "magnetic_order": "ferromagnetic", "kind_of_order_is_decided_in_this_method": false}, "notes_on_the_results": {"notes": ["The valence and conduction bands overlap, by at least 0.22 eV.", "It is a half-metal in HSE06: the minority spin has a gap of 3.52 eV, with the Fermi level about 1.5 eV above the gap's lower edge.", "In r²SCAN+U it is a half-metal too.", "The remaining notes are on the crystal's structure and ground state.", "The crystal lies 9 meV per atom above another structure of this formula, one from our own calculations in space group Cmmm.", "The magnetic order is undecided, since the lowest states are too close to rank with confidence.", "The crystal comes out as a metal with its U, which suits insulators: a U favours moments, and an order of charges or orbitals that would open a gap can be missed."]}, "run_times": {"this_property": ["HSE06 single point with band energies, 2 runs (14 atoms, 90 k-points, bands at 15 k-points, spin-polarised): 68 to 69 s each on 16 vCPUs (AMD EPYC).", "PBEsol+U single point, 6 runs (14 atoms, 3×3×3 k-mesh, spin-polarised): 8 to 31 s each on 4 vCPUs (AMD EPYC), summing to 79 s.", "PBEsol+U search for the lowest filling of the orbitals (14 atoms, 3×3×3 k-mesh, spin-polarised, light settings): 27 s on 4 vCPUs (AMD EPYC).", "Together these used 44 vCPU-minutes."]}}